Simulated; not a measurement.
{"formula": "YTiO3", "space_group": "Pnma", "property": "the electronic and static permittivities, Born charges and optical vibrations at Γ", "method": {"name": "the dielectric response, starting from the crystal as relaxed in r²SCAN+U (U = 1.4 eV on Ti)", "program": "our DFT code", "run_in": "r²SCAN+U, with HSE06's ε∞", "as_run": ["Our DFT code calculated the vibrations at Γ and the Born charges in r²SCAN+U, from the forces and the Berry phases with atoms moved, for the relaxed crystal, in its magnetic order. Perturbation theory here doesn't take that functional with spin, so the electronic permittivity is HSE06's, on the same structure. In our tests HSE06's electronic permittivity was 5% below the measured one in MnO, and 7 to 25% below PBEsol+U's in four oxides."], "by_quantity": ["birefringence: HSE06, on the structure from r²SCAN+U, of the electrons alone, at long wavelengths; in size", "electronic permittivity: HSE06, on the structure from r²SCAN+U", "refractive index: HSE06, on the structure from r²SCAN+U, of the electrons alone, at long wavelengths"], "in_general": "Perturbation theory gives the electronic permittivity and, except in most magnets, the Born charges. Where it can't take the ground state's functional, another stands in. Harmonic vibrations give the ions' part. Against measurements, r²SCAN's electronic permittivity was typically 5% off (HSE06's 2%), at worst 31% high or 66% low, and the top frequency 3%. Across 120 crystals, r²SCAN's static permittivity was typically 4% off below 20, and 21% above. Our DFT code gives the electrons' response and force constants. A repeat uses VASP. Our own scripts take slopes where runs give only forces or Berry phases, impose symmetry and sum rules, find the modes, and apply Gonze and Lee's formulas."}, "notes": ["Our DFT code calculated the vibrations at Γ and the Born charges in r²SCAN+U, from the forces and the Berry phases with atoms moved, for the relaxed crystal, in its magnetic order. Perturbation theory here doesn't take that functional with spin, so the electronic permittivity is HSE06's, on the same structure. In our tests HSE06's electronic permittivity was 5% below the measured one in MnO, and 7 to 25% below PBEsol+U's in four oxides."], "structure": {"cell": {"a": 5.725, "b": 7.613, "c": 5.332}, "sites": [["Y", "4c", 0.0749, 0.25, 0.4769], ["Ti", "4a", 0, 0, 0], ["O", "4c", 0.4553, 0.25, 0.625], ["O", "8d", 0.1894, 0.5585, 0.6903]], "relaxed_in": "r²SCAN+U (U = 1.4 eV on Ti)", "starting_structure": "a measured one from the Crystallography Open Database"}, "values": {"electronic_permittivity": "4.82 (in HSE06, on the structure from r²SCAN+U)", "static_permittivity": 19.3, "refractive_index": "2.194 (in HSE06, on the structure from r²SCAN+U)", "birefringence": "0.073 (in HSE06, on the structure from r²SCAN+U)", "lowest_optical_vibration_at_Γ_in_cm⁻¹": "110 (in r²SCAN+U)", "highest_vibration_at_Γ_without_the_longitudinal_shift_in_cm⁻¹": "643 (in r²SCAN+U)", "highest_vibration_at_Γ_with_the_longitudinal_shift_in_cm⁻¹": 698}, "notes_on_the_results": {"notes": ["Electronic permittivity ε∞, with the ions held: 4.91 along a, 4.61 along b and 4.93 along c, with a mean of 4.82. Well below the gap and above the vibrations, the mean gives a refractive index of 2.194, and the birefringence is 0.073.", "Born charges in e, as means over directions: Y +3.93, Ti +3.67 (principal values +3.08, +3.90 and +4.04), O1 −2.63 (principal values −3.38, −2.84 and −1.68), O2 −2.49 (principal values −3.28, −2.24 and −1.94).", "Static permittivity, with the ions free and the cell held: 16.6 along a, 22.8 along b and 18.5 along c, with a mean of 19.3. Of the 14.5 that the ions add to the mean, 3.03 comes from the vibration at 162 cm⁻¹ (kinetic energy 54% O, 31% Y and 15% Ti), 1.81 from that at 204 cm⁻¹ (44% Y, 33% O and 23% Ti) and 1.36 from that at 374 cm⁻¹ (53% Ti and 39% O). The lowest vibration that adds 0.1 or more is at 134 cm⁻¹ (73% Y and 20% Ti), and adds 0.16. The polar vibrations' mean frequency, weighted by what each adds and taken over inverse squares, is 238 cm⁻¹.", "Optical vibrations at Γ, without the longitudinal shift, run from 110 to 643 cm⁻¹, and number 57. The lowest one's kinetic energy is 75% Y and 17% O, and the highest one's 100% O. With the field that a long polar wave brings, the highest frequency in any direction is 698 cm⁻¹, and that vibration's kinetic energy is 74% O and 21% Ti.", "For comparison, the crystal was relaxed again and calculated wholly in PBEsol, with a U of 4 eV on Ti. Its volume there is 0.5% smaller. That gives a mean electronic permittivity of 5.11 and a static one of 19.7, with the lowest vibration at 107 cm⁻¹."]}, "run_times": {"this_calculation": ["Our DFT code, r²SCAN+U finite-difference Γ-point phonons with their ground state (20 atoms, 96 k-points, spin-polarised): 7.1 min on 16 vCPUs (AMD EPYC).", "Our DFT code, r²SCAN+U single point with Berry-phase polarisation, 18 runs (20 atoms, 245 k-points, spin-polarised): 62 s to 5.6 min each on 16 vCPUs, summing to 53 min.", "Our DFT code, HSE06 single point (20 atoms, 36 k-points, spin-polarised): 2.2 min on 16 vCPUs (AMD EPYC).", "Our DFT code, HSE06 DFPT permittivity and Born charges with their ground state (20 atoms, 36 k-points, 144-point k-mesh for the field's response in a reduced basis, 18-point k-mesh for the exact exchange in that response, spin-polarised): 37 min on 32 vCPUs (AMD EPYC).", "Our DFT code, PBEsol+U single point, 5 runs (20 atoms, spin-polarised): from 7 s (24 k-points, light settings) to 37 s (180 k-points) on 4 vCPUs, summing to 87 s.", "Our DFT code, PBEsol+U search for the lowest filling of the orbitals, 2 runs (20 atoms, 18 k-points, spin-polarised, light settings): 7 to 51 s each on 4 vCPUs.", "Our DFT code, PBEsol+U relaxation (20 atoms, 36 k-points, spin-polarised, 6 steps): 24 s on 4 vCPUs (Intel Xeon 6975P-C).", "Our DFT code, PBEsol+U single point with band energies, 2 runs (20 atoms, 180 k-points, spin-polarised): 25 s (bands at 32 k-points) and 46 s (bands at 73 k-points) on 4 vCPUs (Intel Xeon).", "Our DFT code, PBEsol+U DFPT Γ-point phonons, permittivity and Born charges with their ground state (20 atoms, 72 k-points, 288-point k-mesh for the field's response in a reduced basis, spin-polarised): 14 min on 16 vCPUs (AMD EPYC).", "Together these used 40 vCPU-hours."]}}